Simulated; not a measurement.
{"formula": "C32H28N10O4S2", "space_group": "P-1", "property": "orbital make-up of the electronic states", "method": {"name": "r²SCAN+rVV10, with Löwdin's projections of the states", "program": "our DFT code", "known_error": "In our tests on 61 crystals, our DFT code and VASP agreed within 0.05 eV on a centre and 1 point on a share nine times in ten, but another choice of orbitals often changes a share by 10 to 60% of itself, and typically moves a centre by 0.1 eV, or by 0.3 for an early metal's d and 0.7 for a metal's p."}, "notes": ["Our DFT code projects the states on free atoms' orbitals, made orthogonal by Löwdin's method, and our own script averages over energy, so counts and shares are approximate.", "A shell's centre is the mean energy of the middle 80% of its filled states, over all its element's atoms, and its marks are the means around their 10% and 90% points. Its count includes its share of the bonds, so a formally empty shell has one too.", "Energies are from the valence-band top, and states are counted down to −12 eV. A shell may have gaps between its marks, so its centre is a mean and needn't be a level. Weight in a distant band can pull a mark far out, and the centre too.", "The shares of the highest filled and the lowest empty state are means over any states that are degenerate with them. Those within 0.3 eV can differ, since a flatter band nearby can outweigh that state.", "The rest of the states lies in shells that aren't named, such as most elements' outer s, or in no orbital, as between the atoms.", "The remaining notes are on the crystal's structure and ground state.", "In a crystal of molecules, the gap in r²SCAN+rVV10 was typically 35 to 45% narrower than by G₀W₀ in our tests."], "caution": "Some of these results are doubtful; see the notes after them.", "values": {"filled_shells": {"C 2p": {"electrons_per_atom": 2.7, "centre_eV": -5.18, "lower_mark_eV": -9.6, "upper_mark_eV": -1.4}, "H 1s": {"electrons_per_atom": 0.6, "centre_eV": -6.46, "lower_mark_eV": -10.1, "upper_mark_eV": -3.5}, "O 2p": {"electrons_per_atom": 4.8, "centre_eV": -3.89, "lower_mark_eV": -7.3, "upper_mark_eV": -2.3}, "N 2p": {"electrons_per_atom": 3.6, "centre_eV": -4.56, "lower_mark_eV": -9.4, "upper_mark_eV": -1.0}, "S 3p": {"electrons_per_atom": 1.5, "centre_eV": -7.64, "lower_mark_eV": -10.6, "upper_mark_eV": -4.5}}, "shares_within_0.3_eV_of_the_valence_band_top_percent": {"C 2p": 54, "N 2p": 39, "O 2p": 3, "the rest": 3}, "shares_within_0.3_eV_of_the_conduction_band_bottom_percent": {"C 2p": 74, "N 2p": 23, "the rest": 3}, "shares_of_the_highest_filled_state_percent": {"C 2p": 54, "N 2p": 40, "O 2p": 4, "the rest": 2}, "shares_of_the_lowest_empty_state_percent": {"C 2p": 73, "N 2p": 24, "the rest": 3}}, "structure": {"cell": {"a": 5.536, "b": 7.968, "c": 17.574, "alpha": 81.03, "beta": 84.57, "gamma": 78.04}, "sites": [["C", "2i", 0.0274, 0.2657, 0.4835], ["C", "2i", 0.052, 0.621, 0.7645], ["C", "2i", 0.0514, 0.0828, 0.6056], ["C", "2i", 0.0605, 0.7649, 0.798], ["C", "2i", 0.1614, 0.1291, 0.5323], ["C", "2i", 0.1792, 0.8253, 0.3729], ["C", "2i", 0.2034, 0.6519, 0.4898], ["C", "2i", 0.2418, 0.5576, 0.7106], ["C", "2i", 0.2649, 0.8453, 0.7807], ["C", "2i", 0.2928, 0.3349, 0.0165], ["C", "2i", 0.3558, 0.8623, 0.9607], ["C", "2i", 0.3743, 0.3747, 0.9401], ["C", "2i", 0.3928, 0.7141, 0.0821], ["C", "2i", 0.3979, 0.0391, 0.509], ["C", "2i", 0.4453, 0.6415, 0.6939], ["C", "2i", 0.4576, 0.7824, 0.7292], ["H", "2i", 0.0402, 0.0502, 0.9336], ["H", "2i", 0.0933, 0.1838, 0.1635], ["H", "2i", 0.105, 0.4427, 0.2221], ["H", "2i", 0.1006, 0.3067, 0.4259], ["H", "2i", 0.1181, 0.3405, 0.7002], ["H", "2i", 0.1459, 0.9766, 0.6449], ["H", "2i", 0.1139, 0.3987, 0.0394], ["H", "2i", 0.2651, 0.8568, 0.3157], ["H", "2i", 0.2652, 0.4689, 0.8992], ["H", "2i", 0.3089, 0.5459, 0.527], ["H", "2i", 0.3119, 0.6933, 0.1406], ["H", "2i", 0.3754, 0.3741, 0.6404], ["H", "2i", 0.3854, 0.1541, 0.2834], ["H", "2i", 0.4067, 0.4081, 0.3465], ["O", "2i", 0.0504, 0.1635, 0.7975], ["O", "2i", 0.5064, 0.0794, 0.7998], ["N", "2i", 0.2131, 0.988, 0.9124], ["N", "2i", 0.2235, 0.4244, 0.6734], ["N", "2i", 0.2559, 0.8318, 0.033], ["N", "2i", 0.3067, 0.6941, 0.4194], ["N", "2i", 0.4247, 0.2173, 0.0669], ["S", "2i", 0.2676, 0.0343, 0.8181]], "relaxed_in": "r²SCAN+rVV10", "starting_structure": "a measured one from the Crystallography Open Database"}, "ground_state": {"method": "r²SCAN+rVV10", "program": "our DFT code", "energy_above_hull_meV_per_atom": 255, "magnetic_order": "none"}, "notes_on_the_results": {"notes": ["What a shell has below the lowest energy that is counted, as in the 2s bands of N, O and F, is left out, so its count can be short. That limit may run through a band here, so the marks and centres of H 1s and S 3p may depend on it.", "The remaining notes are on the crystal's structure and ground state.", "Its volume ends 6% smaller than in the measured structure from which it began. The calculation leaves out thermal and zero-point expansion."]}, "run_times": {"this_property": ["Our DFT code, r²SCAN+rVV10 single point with density of states (76 atoms, 60 k-points, 280-point k-mesh for the density of states): 5.9 min on 16 vCPUs (Intel Xeon)."]}}